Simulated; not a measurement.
{"formula": "K2PtF8", "space_group": "C2/m", "property": "magnetic ground state among collinear orders", "method": {"name": "r²SCAN", "program": "dft", "known_error": "On insulators without a U in our tests, it told rightly whether a magnet has a net moment or is an antiferromagnet in 124 of 135, missed measured ordered moments by 0.4 μB on average, and gave an order to 9 of 22 that really have none. Its competing phases and elements may have used any of our builds. Put on one zero, their energies agreed within 0.13 meV per atom in nine of ten, but about one magnetic run in fifty ended in another state."}, "notes": ["The moments are spins alone, and a site's is that within a sphere whose radius is about 0.4 of its atom's shortest bond.", "A label such as F1 counts that element's sites, in the structure's order.", "The values with spin–orbit coupling rest on a further run, with no atom moved and the spins started along c. All the others leave it out.", "The magnetic orders were compared without spin–orbit coupling, which is strong on Pt, and can change which is lowest."], "caution": "Some of these results are doubtful; see the notes after them.", "structure": {"cell": {"a": 11.014, "b": 7.98, "c": 4.914, "beta": 114.12}, "sites": [["K", "4i", 0.3316, 0, 0.695], ["Pt", "2a", 0, 0, 0], ["F", "4i", 0.1046, 0, 0.78], ["F", "4i", 0.4296, 0, 0.2948], ["F", "8j", 0.1162, 0.1653, 0.2551]], "relaxed_in": "r²SCAN", "starting_structure": "a calculated one from the Alexandria database"}, "values": {"magnetic_order": "antiferromagnetic", "kind_of_order_is_decided_in_this_method": false, "net_moment_μB_per_formula_unit": 0.0, "site_moments_μB": {"Pt": [0.39, -0.39], "F1": [0.11, -0.11], "F2": [0.48, -0.48], "F3": [0.05, -0.05]}, "with_spin_orbit": {"sizes_of_spin_moments_μB": {"Pt": 0.27, "F": {"from": 0.03, "to": 0.48}}}, "without_it_on_the_same_k_points": {"sizes_of_spin_moments_μB": {"Pt": 0.39, "F": {"from": 0.05, "to": 0.48}}}, "list_of_orders": [{"order": "spins opposed in all of the Pt–Pt pairs at 4.91 Å and none at 6.80 Å, with other directions of the spins on F (a net 1.0 μB per formula unit)", "energy_meV_per_magnetic_atom": -3.5}, {"order": "the same order of the metal spins, with other directions of the spins on F (a net 1.0 μB per formula unit)", "energy_meV_per_magnetic_atom": -3.5}, {"order": "the ground state's order (spins opposed in all of the Pt–Pt pairs at 4.91 Å and half at 6.80 Å)", "energy_meV_per_magnetic_atom": -3.4}, {"order": "spins opposed in all of the Pt–Pt pairs at 4.91 Å and none at 6.80 Å", "energy_meV_per_magnetic_atom": -3.3}, {"order": "parallel spins on Pt (a net 0.0 μB per formula unit)", "energy_meV_per_magnetic_atom": 0}]}, "ground_state": {"method": "r²SCAN", "program": "dft", "energy_above_hull_meV_per_atom": 37}, "notes_on_the_results": {"notes": ["A second start reached a lower form with another magnetic state, so the kind of order isn't decided.", "By their coarse meshes of k-points, the list's energies can be several meV off.", "Started from a learned potential's guess instead, DFT relaxes the crystal into another form, with space group C2/m and 16.43 Å³ per atom, which is 4 meV per atom lower. That form has no moments.", "The magnetic order is undecided, since the lowest states are too close to rank with confidence. One of them has a net moment of 1.0 μB per formula unit, and the values are for another. Spins are opposed in all of the Pt–Pt pairs at 4.91 Å and in half at 6.80 Å. The spins form alternating (1 1 −1) layers, 4.2 Å apart.", "No state is clearly lower than this one, of those found from 27 collinear starts. The list's distances and energies, per Pt, are from rougher runs with fewer k-points, on one structure close to the final one. With the full k-points, and relaxed only where that promised a gain, this state lies 3.4 meV per Pt below the state whose large Pt spins are parallel. Relaxing this order promised next to no gain, so its structure is the one to which the parallel start relaxed. In the list, each spin on F was started as it lies to its nearest metal spin in this state, unless it has other directions. With the full k-points, but no atom moved, the lowest start with other directions of those spins lies 0.1 meV per Pt below this state. The list leaves out further states, from −3.2 up.", "Without a U, the gap in r²SCAN of a compound with moments on an open d shell can be several times too narrow.", "By the formula's charges, its Pt has four 5d electrons, and in an octahedron spin–orbit coupling usually leaves such an ion with no moment (J = 0). So the real crystal may well have no moments on Pt, and no order of them. In our tests K₂OsBr₆ and Ba₂YIrO₆ kept their moments even with the coupling, though both are really non-magnetic (Warzanowski et al., doi:10.1103/PhysRevB.108.125120, 2023; and Hammerath et al., arXiv:1707.06027, 2017)."]}}